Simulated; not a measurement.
{"formula": "HfTi6Sn", "space_group": "Amm2", "property": "magnetic ordering temperature, exchange couplings and magnons", "method": {"name": "r²SCAN linear response, with a classical Monte Carlo", "program": "The DFT code and UppASD 6.0.2"}, "notes": ["The spins are turned slightly, with all the electrons free to relax, and the energy is mapped on E = −Σ J e·e over pairs of unit vectors, so a positive J favours parallel spins.", "The model leaves out anisotropy, which can hold a collinear order against a small gain.", "The Curie–Weiss temperature is much rougher than an ordering temperature, and can have the wrong sign where couplings compete.", "A coupling's neighbours are the number of such pairs that an atom of its first site has, on average.", "An element's sites are numbered as they come in the structure.", "The values leave out spin–orbit coupling.", "The remaining notes are on the crystal's structure and ground state.", "r²SCAN can give a metal moments that are too large, or that the real one lacks, and can choose the wrong order."], "caution": "Some of these results are doubtful; see the notes after them.", "values": {"curie_temperature_K": null, "mean_field_temperature_K": null, "curie_weiss_temperature_K": 375, "model_keeps_the_order": false, "magnon_bandwidth_meV": null, "mean_spins_with_what_they_induce_μB": {"Ti1": 2.34, "Ti2": 0.89, "Ti4": 0.6}, "chief_couplings": [{"pair": "Ti1–Ti4", "distance_Å": 2.81, "neighbours": 4, "J_meV": 21.1}, {"pair": "Ti2–Ti4", "distance_Å": 2.87, "neighbours": 2, "J_meV": -9.4}, {"pair": "Ti2–Ti4", "distance_Å": 2.97, "neighbours": 2, "J_meV": 4.5}, {"pair": "Ti4–Ti4", "distance_Å": 3.23, "neighbours": 1, "J_meV": -10.5}, {"pair": "Ti4–Ti4", "distance_Å": 3.62, "neighbours": 1, "J_meV": -7.8}, {"pair": "Ti4–Ti4", "distance_Å": 4.57, "neighbours": 2, "J_meV": 6.9}, {"pair": "Ti1–Ti2", "distance_Å": 3.57, "neighbours": 2, "J_meV": -0.8}, {"pair": "Ti1–Ti2", "distance_Å": 4.57, "neighbours": 4, "J_meV": 9.1}, {"pair": "Ti1–Ti1", "distance_Å": 4.57, "neighbours": 2, "J_meV": 15.8}, {"pair": "Ti1–Ti1", "distance_Å": 5.84, "neighbours": 4, "J_meV": 7.0}]}, "structure": {"cell": {"a": 4.566, "b": 6.846, "c": 9.455}, "sites": [["Hf", "2a", 0, 0, 0], ["Ti", "2a", 0, 0, 0.4939], ["Ti", "2b", 0.5, 0, 0.7839], ["Ti", "4d", 0, 0.2208, 0.7452], ["Ti", "4e", 0.5, 0.2357, 0.52], ["Sn", "2b", 0.5, 0, 0.2624]], "relaxed_in": "r²SCAN", "starting_structure": "a calculated one from the Alexandria database"}, "ground_state": {"method": "r²SCAN", "program": "dft", "energy_above_hull_meV_per_atom": 74, "magnetic_order": "ferromagnetic"}, "notes_on_the_results": {"notes": ["In this calculation it is a metal. The moment on Ti3 (0.35 μB) counts as induced, and not as a spin. Induced moments are by Hirshfeld's partitioning.", "All of one atom's couplings add up to: Ti1 +168, Ti2 +43.3, Ti4 +33.2 meV. The model fades them out between 12 and 24 Å, and each sum is of the faded ones, though the chief couplings are given whole.", "Cooled in UppASD, the model ends in a spiral or canted state, 0.52 meV per spin below this order. That gain is 1.5% of the cooled state's energy. In that state the Ti1–Ti4 pairs at 2.81 Å that are parallel in this order have a mean cosine of +0.79, and the Ti2–Ti4 pairs at 2.87 Å that are parallel in this order have a mean cosine of +0.55.", "In a classical Monte Carlo (UppASD) the cooled state orders at 234 K, against 380 K in mean field. Since that state isn't the collinear order that was calculated, neither of its temperatures is given as a value. Couplings from small turns may not hold so far from the calculated order, so they suggest only that turning some spins would lower it. Pairs with the small moments of Ti2 and Ti4 carry 90% of the couplings. Such moments change their size as they turn, which the model leaves out, so the temperatures are rough.", "The response is on a k-mesh of 756 points, with a smearing of 0.1 eV.", "A metal's distant couplings converge slowly. In our test on 142 metals of up to 16 atoms, by the force theorem, a k-mesh 1.5 times as fine, with the couplings faded out by 36 Å, changed the mean-field temperature by a median 1%. It changed those stiffnesses and magnon speeds that we would give as values by a median 3%, and one in ten by over 14%, and it reversed the order's stability against small turns in 9 of the metals."]}, "run_times": {"this_property": ["r²SCAN single point (8 atoms, 90 k-points, spin-polarised, light settings): 23 s on 4 vCPUs (Intel Xeon).", "r²SCAN single point with exchange couplings (8 atoms, 756 k-points, spin-polarised): 42 min on 16 vCPUs (Intel Xeon).", "UppASD, classical Heisenberg Monte Carlo temperature scan with the model's ground state (4 spins and 3,111 couplings per cell, supercells of some thousands of spins): 9.2 min on 4 vCPUs (AMD EPYC).", "Together these used 12 vCPU-hours."]}}